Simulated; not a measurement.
{"formula": "Tl2(OH)Cl", "space_group": "P2_1/m", "property": "effective masses", "method": {"name": "r²SCAN+rVV10 without spin–orbit coupling or phonons, as the bare bands' conductivity masses, averaged over each edge's carriers at 300 K", "program": "The DFT code and BoltzTraP2 26.3.1", "known_error": "Without spin–orbit coupling, masses in compounds of Tl, Pb, Bi, Po or At can be far off, and in our tests on two lead chalcogenides were about four times the measured ones or more."}, "notes": ["The layers lie in the bc plane.", "A carrier's mass is the harmonic mean over directions.", "The distance to the next band is the least at one k-point, among the states within 0.1 eV of the edge.", "Spin–orbit coupling on its heavy atoms can change the masses markedly.", "Coordinates of k are in the reciprocal axes of the conventional cell.", "The remaining notes are on the crystal's structure and ground state.", "The gap in r²SCAN+rVV10 is typically 20 to 30% too narrow, by our tests.", "With spin–orbit coupling a gap in r²SCAN+rVV10 is usually too narrow, so it needn't be nearer the real one than the gap without."], "caution": "Some of these results are doubtful; see the notes after them.", "structure": {"cell": {"a": 6.538, "b": 3.98, "c": 8.476, "beta": 110.37}, "sites": [["Tl", "2e", 0.2125, 0.25, 0.3602], ["Tl", "2e", 0.7156, 0.25, 0.966], ["O", "2e", 0.0612, 0.25, 0.8721], ["H", "2e", 0.1255, 0.25, 0.7846], ["Cl", "2e", 0.7452, 0.25, 0.3585]], "relaxed_in": "r²SCAN+rVV10", "starting_structure": "a calculated one, made by putting other elements into a structure from the Materials Project or the Crystallography Open Database and relaxing it with the learned potential PET-OMat"}, "values": {"electron_mass_mₑ": 0.35, "electron_masses_by_direction_mₑ": {"along b": 0.24, "along [10−1]": 0.39, "at 16° from [101]": 0.54}, "electron_mass_within_layers_mₑ": 0.31, "electron_density_of_states_mass_mₑ": 0.61, "effective_density_of_conduction_states_at_300_K_per_cm3": 1.2e+19, "conduction_bottom_at": "near k = (0.5, 0.45, −0.5)", "distance_to_the_next_conduction_band_eV": 0.0, "hole_mass_mₑ": 1.9, "hole_masses_by_direction_mₑ": {"along a": 1.5, "along b": 2.3, "normal to the ab plane": 2.3}, "hole_mass_within_layers_mₑ": 2.2, "hole_density_of_states_mass_mₑ": 4.5, "effective_density_of_valence_states_at_300_K_per_cm3": 2.4e+20, "valence_top_at": "near k = (0.48, 0, −0.2)", "distance_to_the_next_valence_band_eV": 0.1}, "ground_state": {"method": "r²SCAN+rVV10", "program": "dft", "energy_above_hull_meV_per_atom": 16, "magnetic_order": "none"}, "notes_on_the_results": {"notes": ["A check of the slopes at some points suggests that the interpolation makes the electrons about 8% too light.", "A check of the slopes at some points suggests that the interpolation makes the holes about 8% too heavy."]}, "run_times": {"this_property": ["r²SCAN+rVV10 single point with band energies, 5 runs (10 atoms, 50 k-points): from 6 s (bands at 77 k-points) to 10 s (bands at 320 k-points) on 16 vCPUs (Intel Xeon), summing to 40 s.", "r²SCAN+rVV10 single point with band energies, 2 runs (10 atoms, 50 k-points): 5 s (bands at 1 k-point) and 12 s (bands at 29 k-points) on 4 vCPUs (Intel Xeon).", "BoltzTraP2, band interpolation and Boltzmann transport (10 atoms, 4 bands, 592 irreducible k-points): 30 s on 4 vCPUs (Intel Xeon).", "Together these used 14 vCPU-minutes."]}}